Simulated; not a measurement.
{"series": "Exchange of hydroxide, oxide or water for H₃PO₄, to give Ge(IV) with 1 × phosphate, at a net charge of q", "what_changes": "the net charge q, by protons", "about": "These values are gathered from the members' own records, and the series may have further members that aren't given here. A pair of members is compared in the methods that have both. The methods disagree on it if two put it in opposite orders, each by more than any stated margin, and it's otherwise too close to tell if one is within that margin. Signs are counted likewise. A percentage is null where the mean size is within the margin. Agreement between methods doesn't show that they're right.", "quantities": [{"quantity": "log₁₀ K of exchange, with 12 outer waters", "methods_and_checks": ["Single points in def2-TZVPD and SMD water, with any CCSD(T) in a local approximation (DLPNO) and near its basis limit, on B3LYP-D4's structures and vibrations of the lowest forms that a learned potential proposed, at 25 °C. Any CCSD(T) has ωB97M-V's outer waters. All methods share their arrangements, which scatter by about 6 kJ/mol a solute, so small differences between members may be chance. We found too few measured constants of this sort to check it. As a rough guide, this is the check of our binding constants. Against 553 binding constants that were measured, or follow from measured constants, ωB97M-V's values with 12 outer waters were 2.5 powers of ten off on average (50% of their mean size), with a mean error of +1.8."], "members": [{"member": "q = 0", "note": "[Ge(OH)₄] + H₃PO₄ ⇌ [Ge(H₂PO₄)(OH)₃(H₂O)].", "ωB97M-V": 0.2, "PBE0-D3(BJ)": -3.2, "r²SCAN-D4": -2.2, "CCSD(T)": -1.5}, {"member": "q = −1", "note": "[Ge(OH)₅]⁻ + H₃PO₄ ⇌ [Ge(HPO₄)(OH)₃]⁻ + 2 H₂O.", "ωB97M-V": 4.0, "PBE0-D3(BJ)": 4.6, "r²SCAN-D4": 0.8, "CCSD(T)": 6.6}, {"member": "q = −2", "note": "[Ge(OH)₆]²⁻ + H₃PO₄ ⇌ [Ge(HPO₄)(OH)₄]²⁻ + 2 H₂O.", "ωB97M-V": 9.4, "PBE0-D3(BJ)": 9.2, "r²SCAN-D4": 5.3, "CCSD(T)": 12.9}], "agreement": {"margin": 0.5, "all methods": {"on_each_member's_sign": {"agree": 2, "disagree": 0, "too_close_to_tell": 1}, "on_each_pair's_order": {"agree": 3, "disagree": 0}}, "PBE0-D3(BJ) against ωB97M-V": {"on_each_member's_sign": {"agree": 2, "disagree": 0, "too_close_to_tell": 1}, "on_each_pair's_order": {"agree": 3, "disagree": 0}, "mean_difference": -1.0, "mean_absolute_difference_as_percent_of_the_mean_size": 30.9, "mean_absolute_difference_in_changes_between_members_as_percent_of_their_mean_size": 43.5}, "r²SCAN-D4 against ωB97M-V": {"on_each_member's_sign": {"agree": 2, "disagree": 0, "too_close_to_tell": 1}, "on_each_pair's_order": {"agree": 3, "disagree": 0}, "mean_difference": -3.23, "mean_absolute_difference_as_percent_of_the_mean_size": 71.3, "mean_absolute_difference_in_changes_between_members_as_percent_of_their_mean_size": 18.5}, "CCSD(T) against ωB97M-V": {"on_each_member's_sign": {"agree": 2, "disagree": 0, "too_close_to_tell": 1}, "on_each_pair's_order": {"agree": 3, "disagree": 0}, "mean_difference": 1.47, "mean_absolute_difference_as_percent_of_the_mean_size": 57.4, "mean_absolute_difference_in_changes_between_members_as_percent_of_their_mean_size": 56.5}}}, {"quantity": "log₁₀ K of exchange, with no outer waters", "methods_and_checks": ["Single points in def2-TZVPD and SMD water, with any CCSD(T) in a local approximation (DLPNO) and near its basis limit, on B3LYP-D4's structures and vibrations of the lowest forms that a learned potential proposed, at 25 °C. Each species' form was chosen by ωB97M-V, allowing for outer waters, and so needn't be its lowest without them, or in another method. We found too few measured constants of this sort to check it. As a rough guide, this is the check of our binding constants. Against 553 binding constants that were measured, or follow from measured constants, ωB97M-V's values with no outer waters were 9.3 powers of ten off on average (185% of their mean size), with a mean error of +9.3."], "members": [{"member": "q = 0", "note": "[Ge(OH)₄] + H₃PO₄ ⇌ [Ge(H₂PO₄)(OH)₃(H₂O)].", "ωB97M-V": -1.5, "PBE0-D3(BJ)": -1.9, "r²SCAN-D4": -1.1, "LC-ωPBE-D3(BJ)": -2.0, "CCSD(T)": -3.2}, {"member": "q = −1", "note": "[Ge(OH)₅]⁻ + H₃PO₄ ⇌ [Ge(HPO₄)(OH)₃]⁻ + 2 H₂O.", "ωB97M-V": 10.8, "PBE0-D3(BJ)": 11.9, "r²SCAN-D4": 9.9, "LC-ωPBE-D3(BJ)": 12.3, "CCSD(T)": 13.4}, {"member": "q = −2", "note": "[Ge(OH)₆]²⁻ + H₃PO₄ ⇌ [Ge(HPO₄)(OH)₄]²⁻ + 2 H₂O.", "ωB97M-V": 23.2, "PBE0-D3(BJ)": 24.6, "r²SCAN-D4": 22.8, "LC-ωPBE-D3(BJ)": 25.0, "CCSD(T)": 26.6}], "agreement": {"margin": 0.5, "all methods": {"on_each_member's_sign": {"agree": 3, "disagree": 0}, "on_each_pair's_order": {"agree": 3, "disagree": 0}}, "PBE0-D3(BJ) against ωB97M-V": {"on_each_member's_sign": {"agree": 3, "disagree": 0}, "on_each_pair's_order": {"agree": 3, "disagree": 0}, "mean_difference": 0.7, "mean_absolute_difference_as_percent_of_the_mean_size": 8.2, "mean_absolute_difference_in_changes_between_members_as_percent_of_their_mean_size": 7.3}, "r²SCAN-D4 against ωB97M-V": {"on_each_member's_sign": {"agree": 3, "disagree": 0}, "on_each_pair's_order": {"agree": 3, "disagree": 0}, "mean_difference": -0.3, "mean_absolute_difference_as_percent_of_the_mean_size": 4.8, "mean_absolute_difference_in_changes_between_members_as_percent_of_their_mean_size": 5.3}, "LC-ωPBE-D3(BJ) against ωB97M-V": {"on_each_member's_sign": {"agree": 3, "disagree": 0}, "on_each_pair's_order": {"agree": 3, "disagree": 0}, "mean_difference": 0.933, "mean_absolute_difference_as_percent_of_the_mean_size": 10.7, "mean_absolute_difference_in_changes_between_members_as_percent_of_their_mean_size": 9.3}, "CCSD(T) against ωB97M-V": {"on_each_member's_sign": {"agree": 3, "disagree": 0}, "on_each_pair's_order": {"agree": 3, "disagree": 0}, "mean_difference": 1.43, "mean_absolute_difference_as_percent_of_the_mean_size": 21.7, "mean_absolute_difference_in_changes_between_members_as_percent_of_their_mean_size": 20.6}}}, {"quantity": "the product's shortest bond from the centre to that ligand, in Å", "methods_and_checks": ["B3LYP-D4 in C-PCM water, with no outer waters. Each species' form was chosen by ωB97M-V, allowing for outer waters, and so needn't be its lowest without them, or in another method."], "members": [{"member": "q = 0", "note": "In [Ge(H₂PO₄)(OH)₃(H₂O)].", "B3LYP-D4": 1.886}, {"member": "q = −1", "note": "In [Ge(HPO₄)(OH)₃]⁻.", "B3LYP-D4": 1.788}, {"member": "q = −2", "note": "In [Ge(HPO₄)(OH)₄]²⁻.", "B3LYP-D4": 1.953}]}]}